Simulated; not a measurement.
{"formula": "C8H8N6O3", "space_group": "P-1", "property": "effective masses", "method": {"name": "r²SCAN+rVV10 without spin–orbit coupling or phonons, as the bare bands' conductivity masses, averaged over each edge's carriers at 300 K", "program": "The DFT code and BoltzTraP2 26.3.1"}, "notes": ["A carrier's mass is the harmonic mean over directions.", "The distance to the next band is the least at one k-point, among the states within 0.1 eV of the edge.", "A density-of-states mass gives the effective density of states at 300 K, and can lie under the conductivity mass where a band isn't parabolic.", "Coordinates of k are in the reciprocal axes of the conventional cell.", "The remaining notes are on the crystal's structure and ground state.", "In a crystal of molecules, the gap in r²SCAN+rVV10 was typically 35 to 45% narrower than by G₀W₀ in our tests."], "values": {"electron_mass_mₑ": 4.3, "electron_masses_by_direction_mₑ": {"at 3° from a": 2.3, "at 7° from c": 4.8, "at 4° from the normal to the ac plane": 23}, "electron_density_of_states_mass_mₑ": 4.5, "effective_density_of_conduction_states_at_300_K_per_cm3": 2.4e+20, "conduction_bottom_at": "zone-boundary point k = (0.5, −0.5, 0)", "distance_to_the_next_conduction_band_eV": 0.18, "hole_mass_mₑ": 4.4, "hole_masses_by_direction_mₑ": {"at 18° from [01−1]": 2.9, "at 17° from [011]": 4.5, "at 9° from the normal to the bc plane": 9.2}, "hole_density_of_states_mass_mₑ": 3.8, "effective_density_of_valence_states_at_300_K_per_cm3": 1.9e+20, "valence_top_at": "zone-boundary point k = (0, 0.5, 0)", "distance_to_the_next_valence_band_eV": 0.19}, "structure": {"cell": {"a": 5.518, "b": 6.792, "c": 12.614, "alpha": 94.34, "beta": 96.3, "gamma": 100.66}, "sites": [["C", "2i", 0.0061, 0.2958, 0.0942], ["C", "2i", 0.0498, 0.7693, 0.5215], ["C", "2i", 0.118, 0.7826, 0.7109], ["C", "2i", 0.1691, 0.3701, 0.1803], ["C", "2i", 0.2087, 0.8391, 0.6184], ["C", "2i", 0.2474, 0.8297, 0.9053], ["C", "2i", 0.2501, 0.3901, 0.3797], ["C", "2i", 0.4836, 0.967, 0.7511], ["H", "2i", -0.0168, 0.7464, 0.3603], ["H", "2i", 0.0606, 0.3253, 0.0162], ["H", "2i", 0.278, 0.8918, 0.4161], ["H", "2i", 0.2621, 0.9771, 0.95], ["H", "2i", 0.3501, 0.4627, 0.178], ["H", "2i", 0.3904, 0.7551, 0.9423], ["H", "2i", 0.3508, 0.9498, 0.2002], ["H", "2i", 0.4327, 0.4813, 0.3769], ["O", "2i", 0.0158, 0.1846, 0.8264], ["O", "2i", 0.2581, 0.3932, 0.7436], ["O", "2i", 0.378, 0.3369, 0.9064], ["N", "2i", 0.1087, 0.808, 0.426], ["N", "2i", 0.1077, 0.3303, 0.2837], ["N", "2i", 0.1793, 0.3449, 0.4719], ["N", "2i", 0.2172, 0.3046, 0.8262], ["N", "2i", 0.2891, 0.8604, 0.7947], ["N", "2i", 0.4425, 0.957, 0.6455]], "relaxed_in": "r²SCAN+rVV10", "starting_structure": "a measured one from the Crystallography Open Database"}, "ground_state": {"method": "r²SCAN+rVV10", "program": "dft", "energy_above_hull_meV_per_atom": 353, "magnetic_order": "none"}, "notes_on_the_results": {"on_the_method": {"known_error": "We have no test on crystals of molecules or on bands as narrow as its electrons' and holes', whose masses depend strongly on the functional, and whose real carriers often hop as small polarons."}}, "run_times": {"this_property": ["r²SCAN+rVV10 single point with band energies, 4 runs (50 atoms, 24 k-points): from 22 s (bands at 62 k-points) to 68 s (bands at 320 k-points) on 16 vCPUs (Intel Xeon), summing to 3.0 min.", "BoltzTraP2, band interpolation and Boltzmann transport (50 atoms, 6 bands, 314 irreducible k-points): 2 s on 4 vCPUs (AMD EPYC).", "Together these used 49 vCPU-minutes."]}}